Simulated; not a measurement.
{"formula": "Gd2YMg3Rh2Pd", "space_group": "Amm2", "property": "Bader charges", "method": {"name": "r²SCAN, with Bader's analysis of the density", "program": "our DFT code", "known_error": "In our tests on over 100 crystals, our DFT code's and VASP's mean charges of an element differed by 0.01 e in the median, and by about 0.3 e at most, in perchlorates, where our DFT code's match a calculation with all the electrons."}, "notes": ["A Bader charge is not an oxidation state: in a salt it's usually smaller, and in an alloy it also counts how the atoms share the space.", "Our own script averages the atoms' charges, and gives any maximum of the density on a bond between two like atoms of a non-metal or metalloid to those atoms.", "Electrons between the atoms, as in an electride, count as an atom's unless the density has a maximum there.", "The remaining notes are on the crystal's structure and ground state.", "r²SCAN can choose the wrong magnetic order in a metal."], "caution": "The crystal's structure or ground state is in some doubt; see the notes after the results.", "values": {"mean_charges_e": {"Gd": 1.35, "Y": 1.57, "Mg": 1.37, "Rh": -2.63, "Pd": -3.12}, "mean_basin_volumes_Å3": {"Gd": 19.4, "Y": 16.9, "Mg": 7.7, "Rh": 35.5, "Pd": 40.1}}, "structure": {"cell": {"a": 4.026, "b": 12.783, "c": 7.369}, "sites": [["Gd", "4d", 0, 0.2089, 0], ["Y", "2a", 0, 0, 0.374], ["Mg", "2b", 0.5, 0, 0.0377], ["Mg", "4e", 0.5, 0.1216, 0.6674], ["Rh", "4e", 0.5, 0.1673, 0.291], ["Pd", "2a", 0, 0, 0.7907]], "relaxed_in": "r²SCAN", "starting_structure": "a calculated one from the Open Quantum Materials Database"}, "ground_state": {"method": "r²SCAN", "program": "our DFT code", "energy_above_hull_meV_per_atom": 0, "magnetic_order": "antiferromagnetic", "kind_of_order_is_decided_in_this_method": false}, "notes_on_the_results": {"notes": ["The remaining notes are on the crystal's structure and ground state.", "The magnetic order is undecided, since the lowest states are too close to rank with confidence."]}, "run_times": {"this_property": ["Our DFT code, r²SCAN single point with Bader charges (18 atoms, 240 k-points, spin-polarised): 2.1 min on 16 vCPUs (Intel Xeon)."]}}